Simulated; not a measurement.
{"material": "amorphous SiO₂/largely crystalline HfO₂ with an oxide layer of 50% Ce and 50% Sr", "family": "dipole layers between amorphous silica and largely crystalline hafnia", "design": {"dopant": "Sr", "codopant": "Ce", "share": 50}, "added_cations_1e14_per_cm2": {"Ce": 3.63, "Sr": 3.63}, "method": "Learned potentials made this structure. NEP89 quenched the two films, and PET-MAD relaxed them, and then, with every mass set to 25 u, melted the middle of the stack at 5000 K, held it at 3200 K for 4.5 ps, cooled it to 1400 K in 9 ps and then to 100 K, and relaxed it. r²SCAN at 500 eV (PAW, Γ point, dipole correction) then relaxed it for up to 12 steps, towards 0.12 eV/Å. Atoms tagged 0 stayed where the potentials put them, and those tagged 2 moved as one body. The undoped stacks' and crystalline oxides' values were calculated beforehand in the DFT code, with the same PAW files. A threshold shift is the vacuum step of a blank, which is the same stack with a layer of HfO₂, less this stack's.", "check_against_measurements": "This method missed its check: for six elements, differences between mean shifts were 0.32 V off, where 0.25 was allowed and predicting no change gives 0.44. That supports a large change's direction, and not its size. The other quantities are unchecked. No measured shift was compared for Ce. Measured with Sr alone, in other stacks: the most negative of five caps of unknown dose (Kirsch et al., Applied Physics Letters, 2008), whose shifts were 0.25 to 0.6 V in size (Sivasubramani et al., VLSI Symposium 2007).", "limits": "There is no silicon channel, gate metal or fixed charge, and the layer was put at the interface by hand. The potentials have no explicit long-range electrostatics. PET-MAD's energies favour large dipoles more than r²SCAN's do, so it probably exaggerates differences between layers. The slab's free faces can set its gap. The melt's height is fixed by an assumed volume for each oxide, which the added thickness mostly repeats.", "note": "This is one small glass. Its step scatters from glass to glass by 0.6 to 1.2 V, depending on the layer, so only the mean of many is a prediction. A state's shares are as the DFT code divides it among the atoms, and another division would give other shares.", "zero_of_the_shifts": "The blank only adds HfO₂ to HfO₂, which should shift nothing, yet its vacuum step lies 0.26 ± 0.05 V from that of the stack with no layer, for an unknown cause. So the zero of these shifts is unsure by about that much, and those from the blank were mostly more negative than the measured ones.", "threshold_shift_of_all_cells_V": {"mean": -0.709, "standard_error": 0.071, "cells": 123, "mean_from_the_stack_with_no_layer": -0.44}, "r2SCAN": {"vacuum_step_hafnia_less_silica_eV": 1.821, "slab_gap_eV": 1.393, "highest_filled_state_shares": {"Si": 0.0, "O": 0.95, "Hf": 0.05, "Ce": 0.0, "Sr": 0.0}, "lowest_empty_state_shares": {"Si": 0.0, "O": 0.04, "Hf": 0.0, "Ce": 0.96, "Sr": 0.0}, "threshold_shift_V": -3.194, "largest_force_left_eV_per_angstrom": 0.092, "dopants": {"Ce": {"effective_coordination_number": 5.25, "oxygen_bond_angstrom": 2.254, "share_of_its_oxygens_on_Si": 0.19, "share_of_its_oxygens_on_Hf": 0.86}, "Sr": {"effective_coordination_number": 4.52, "oxygen_bond_angstrom": 2.489, "share_of_its_oxygens_on_Si": 0.53, "share_of_its_oxygens_on_Hf": 0.53}}, "Si_O_Si_bridges": 42, "oxygens_on_one_Si": 12, "O_O_bonds": 0}, "structure_from_the_learned_potentials": {"cell_angstrom": [10.5, 10.5, 29.0], "elements": "Si Si Si O Si O Si O O O O Si Si Si Si O O Si O Si Si O O Si O Si O O Si O O Si O Si O Si Si O Si Si Si O O O O O O O O Si O O O O Si O O O O O O O O O O O O O O O O O O Hf Hf O O O O O O O O O Hf O O O O O O O O Hf O O O Hf O Hf O O Hf O Hf Hf Hf O O O Hf O O Hf Hf O O Hf O O Hf Hf O O O Hf Hf O O Hf Hf O Hf O O O O Hf Hf O O Hf O O O O Ce Sr Sr Sr Ce O Ce O Sr O O O O O O O Ce O", "tags": "10111100011101110101110110100110100001000111000001010100100100000101011121111211211122212221211122121122112222222211222211212111121121211212122111111111111111111111", "positions_angstrom": [[3.111, 5.732, 11.069], [4.583, 10.281, 6.02], [5.945, 5.92, 10.997], [9.955, 2.512, 11.774], [9.383, 9.903, 10.583], [8.416, 3.792, 9.945], [7.96, 3.932, 8.406], [3.571, 0.845, 5.262], [2.392, 4.998, 7.524], [4.835, 1.975, 14.607], [5.98, 6.86, 9.606], [8.82, 6.457, 11.827], [2.43, 1.911, 5.779], [1.956, 0.28, 13.947], [4.669, 3.272, 10.311], [2.806, 0.665, 12.548], [4.439, 0.126, 7.623], [1.408, 5.279, 16.03], [9.932, 1.533, 7.278], [8.762, 3.581, 11.536], [10.005, 1.179, 12.704], [4.557, 6.237, 11.754], [4.771, 2.489, 8.801], [3.886, 0.675, 11.361], [3.312, 4.126, 10.652], [3.667, 1.329, 8.425], [3.162, 6.519, 9.586], [2.744, 3.464, 5.351], [8.448, 7.494, 6.577], [8.017, 9.226, 10.942], [1.65, 3.694, 16.218], [3.612, 7.319, 6.307], [1.931, 6.339, 11.882], [7.721, 10.218, 5.838], [0.664, 5.128, 5.658], [2.115, 6.365, 8.356], [6.062, 6.389, 8.046], [7.447, 3.211, 12.37], [2.249, 4.91, 5.899], [8.604, 1.15, 8.132], [9.87, 1.815, 5.674], [4.819, 2.028, 11.362], [10.461, 8.812, 9.89], [8.894, 6.677, 10.202], [9.361, 3.34, 5.337], [0.924, 1.578, 5.21], [7.606, 2.42, 7.947], [9.434, 7.773, 7.855], [8.337, 8.736, 5.536], [9.978, 7.38, 9.285], [4.711, 6.505, 7.185], [5.849, 4.379, 10.473], [7.852, 10.403, 7.451], [10.434, 10.472, 11.669], [9.651, 4.77, 6.081], [9.295, 4.494, 7.653], [0.684, 6.368, 9.043], [6.132, 10.405, 5.493], [3.072, 6.178, 5.251], [9.62, 7.478, 12.726], [4.128, 8.732, 5.721], [7.008, 7.414, 7.271], [8.808, 6.131, 5.746], [6.715, 4.896, 8.035], [2.352, 7.602, 7.317], [3.104, 0.768, 9.847], [8.712, 0.802, 5.095], [0.634, 1.244, 13.855], [2.51, 1.845, 7.406], [9.015, 0.677, 9.589], [7.13, 6.413, 11.992], [9.346, 4.974, 12.103], [8.628, 1.69, 23.832], [3.585, 6.903, 19.735], [3.174, 0.339, 19.564], [6.629, 6.712, 19.013], [9.848, 1.768, 20.225], [8.598, 3.441, 21.877], [7.453, 1.497, 19.39], [8.943, 3.141, 17.857], [0.944, 8.676, 23.905], [4.313, 4.633, 17.53], [4.406, 7.327, 17.88], [6.542, 3.8, 18.845], [4.753, 5.178, 22.361], [8.632, 8.683, 23.841], [8.596, 10.43, 21.885], [0.111, 5.937, 15.301], [5.873, 3.432, 22.065], [3.383, 1.683, 23.843], [8.601, 6.94, 21.876], [2.713, 5.664, 15.023], [0.628, 6.935, 22.076], [8.5, 3.35, 19.745], [1.793, 7.499, 19.644], [4.32, 5.085, 20.215], [3.384, 8.674, 23.832], [7.342, 6.932, 23.458], [4.745, 1.601, 20.259], [10.008, 5.187, 22.363], [8.132, 1.45, 15.909], [7.337, 9.052, 19.688], [7.337, 3.436, 23.458], [3.349, 6.912, 21.883], [8.463, 7.102, 19.771], [8.775, 0.02, 19.733], [10.008, 8.682, 22.374], [3.343, 10.435, 21.887], [3.344, 3.423, 21.878], [3.382, 5.17, 23.838], [10.009, 1.684, 22.37], [0.942, 1.684, 23.9], [0.939, 5.184, 23.895], [7.34, 10.434, 23.466], [3.376, 7.255, 16.138], [9.806, 8.677, 20.235], [0.621, 3.434, 22.079], [2.093, 10.43, 23.475], [6.193, 8.68, 23.889], [0.622, 10.431, 22.092], [4.393, 3.287, 19.197], [4.616, 0.256, 15.994], [6.188, 5.183, 23.887], [9.264, 5.213, 20.175], [8.629, 5.191, 23.828], [0.214, 7.784, 14.5], [5.817, 8.853, 18.42], [2.681, 0.655, 15.325], [6.536, 3.72, 15.953], [2.092, 6.926, 23.468], [7.989, 9.888, 16.208], [4.858, 2.132, 17.274], [4.752, 1.684, 22.367], [9.373, 7.114, 18.035], [6.19, 1.689, 23.89], [9.308, 10.203, 17.782], [1.414, 10.259, 18.86], [4.76, 8.678, 22.365], [7.016, 2.218, 17.48], [5.868, 10.433, 22.081], [4.081, 10.059, 17.943], [2.092, 3.43, 23.466], [5.874, 6.928, 22.067], [4.529, 8.657, 20.184], [8.566, 0.818, 13.266], [6.367, 10.348, 14.811], [0.603, 8.326, 18.129], [6.213, 9.414, 9.587], [2.003, 8.691, 11.39], [6.057, 8.064, 14.008], [6.444, 5.736, 17.132], [1.861, 6.157, 17.345], [6.975, 2.008, 14.106], [5.214, 6.22, 15.466], [0.599, 1.861, 17.507], [6.439, 0.111, 17.421], [9.217, 8.766, 15.146], [6.843, 8.183, 16.712], [2.685, 2.192, 18.91], [4.212, 8.877, 15.31], [1.54, 8.289, 16.028], [4.638, 9.772, 11.314], [4.057, 3.687, 15.736], [1.507, 9.237, 13.64]]}, "structure_after_r2SCAN": {"cell_angstrom": [10.5, 10.5, 29.0], "elements": "Si Si Si O Si O Si O O O O Si Si Si Si O O Si O Si Si O O Si O Si O O Si O O Si O Si O Si Si O Si Si Si O O O O O O O O Si O O O O Si O O O O O O O O O O O O O O O O O O Hf Hf O O O O O O O O O Hf O O O O O O O O Hf O O O Hf O Hf O O Hf O Hf Hf Hf O O O Hf O O Hf Hf O O Hf O O Hf Hf O O O Hf Hf O O Hf Hf O Hf O O O O Hf Hf O O Hf O O O O Ce Sr Sr Sr Ce O Ce O Sr O O O O O O O Ce O", "tags": "10111100011101110101110110100110100001000111000001010100100100000101011121111211211122212221211122121122112222222211222211212111121121211212122111111111111111111111", "positions_angstrom": [[3.057, 5.71, 11.06], [4.583, 10.281, 6.02], [5.89, 5.915, 10.999], [9.828, 2.498, 11.783], [9.36, 9.887, 10.569], [8.36, 3.792, 9.953], [7.96, 3.932, 8.406], [3.571, 0.845, 5.262], [2.392, 4.998, 7.524], [4.728, 1.888, 14.579], [5.941, 6.852, 9.6], [8.769, 6.46, 11.814], [2.43, 1.911, 5.779], [1.816, 0.274, 13.942], [4.625, 3.268, 10.313], [2.668, 0.637, 12.519], [4.439, 0.126, 7.623], [1.205, 5.184, 15.945], [9.932, 1.533, 7.278], [8.642, 3.576, 11.574], [9.874, 1.17, 12.715], [4.498, 6.214, 11.748], [4.771, 2.489, 8.801], [3.771, 0.68, 11.356], [3.262, 4.119, 10.616], [3.667, 1.329, 8.425], [3.151, 6.514, 9.581], [2.744, 3.464, 5.351], [8.448, 7.494, 6.577], [7.987, 9.196, 10.86], [1.409, 3.594, 16.169], [3.612, 7.319, 6.307], [1.859, 6.301, 11.848], [7.721, 10.218, 5.838], [0.664, 5.128, 5.658], [2.115, 6.365, 8.356], [6.062, 6.389, 8.046], [7.326, 3.217, 12.398], [2.249, 4.91, 5.899], [8.604, 1.15, 8.132], [9.87, 1.815, 5.674], [4.715, 2.025, 11.366], [10.456, 8.798, 9.896], [8.871, 6.649, 10.178], [9.361, 3.34, 5.337], [0.924, 1.578, 5.21], [7.606, 2.42, 7.947], [9.434, 7.773, 7.855], [8.337, 8.736, 5.536], [9.967, 7.369, 9.292], [4.711, 6.505, 7.185], [5.798, 4.379, 10.466], [7.852, 10.403, 7.451], [10.358, 10.477, 11.678], [9.651, 4.77, 6.081], [9.295, 4.494, 7.653], [0.671, 6.359, 9.009], [6.132, 10.405, 5.493], [3.072, 6.178, 5.251], [9.578, 7.51, 12.666], [4.128, 8.732, 5.721], [7.008, 7.414, 7.271], [8.808, 6.131, 5.746], [6.715, 4.896, 8.035], [2.352, 7.602, 7.317], [3.039, 0.793, 9.816], [8.712, 0.802, 5.095], [0.518, 1.256, 13.847], [2.51, 1.845, 7.406], [9.02, 0.674, 9.578], [7.077, 6.425, 11.97], [9.255, 4.971, 12.111], [8.374, 1.71, 23.9], [3.337, 6.917, 19.846], [3.012, 0.273, 19.625], [6.379, 6.717, 19.106], [9.594, 1.784, 20.266], [8.343, 3.461, 21.945], [7.211, 1.469, 19.443], [8.639, 3.179, 17.933], [0.689, 8.696, 23.973], [4.072, 4.55, 17.596], [4.141, 7.273, 17.956], [6.244, 3.749, 18.916], [4.498, 5.198, 22.429], [8.377, 8.702, 23.909], [8.341, 10.449, 21.953], [-0.054, 5.871, 15.168], [5.618, 3.452, 22.133], [3.128, 1.703, 23.911], [8.346, 6.96, 21.944], [2.548, 5.55, 14.987], [0.373, 6.955, 22.144], [8.209, 3.354, 19.832], [1.52, 7.321, 19.616], [4.075, 5.101, 20.271], [3.129, 8.693, 23.9], [7.087, 6.951, 23.526], [4.524, 1.586, 20.31], [9.754, 5.206, 22.431], [7.959, 1.388, 16.006], [7.097, 9.053, 19.741], [7.082, 3.456, 23.526], [3.094, 6.932, 21.951], [8.23, 7.115, 19.842], [8.537, 0.005, 19.834], [9.754, 8.701, 22.442], [3.088, 10.455, 21.955], [3.089, 3.443, 21.946], [3.127, 5.189, 23.906], [9.754, 1.704, 22.438], [0.687, 1.704, 23.968], [0.684, 5.204, 23.963], [7.085, 10.453, 23.534], [3.175, 7.126, 16.182], [9.579, 8.684, 20.291], [0.366, 3.454, 22.147], [1.838, 10.45, 23.543], [5.938, 8.699, 23.957], [0.367, 10.451, 22.16], [4.103, 3.288, 19.324], [4.46, 0.147, 16.005], [5.933, 5.202, 23.955], [8.984, 5.216, 20.217], [8.374, 5.21, 23.896], [0.049, 7.777, 14.543], [5.59, 8.796, 18.472], [2.57, 0.629, 15.299], [6.327, 3.631, 16.003], [1.837, 6.946, 23.536], [7.828, 9.825, 16.326], [4.629, 2.043, 17.261], [4.497, 1.703, 22.435], [9.121, 7.139, 18.098], [5.935, 1.709, 23.958], [9.132, 10.178, 17.871], [1.237, 10.216, 18.955], [4.505, 8.697, 22.433], [6.77, 2.151, 17.555], [5.613, 10.453, 22.149], [3.884, 10.017, 17.954], [1.838, 3.45, 23.534], [5.619, 6.948, 22.135], [4.239, 8.728, 20.222], [8.444, 0.787, 13.276], [6.243, 10.269, 14.871], [0.375, 8.325, 18.172], [6.134, 9.412, 9.642], [1.944, 8.66, 11.478], [6.044, 7.909, 14.287], [6.16, 5.607, 17.295], [1.633, 6.06, 17.258], [6.85, 1.966, 14.201], [5.003, 6.103, 15.572], [0.338, 1.917, 17.745], [6.241, 0.05, 17.462], [8.981, 8.647, 15.198], [6.637, 8.127, 16.773], [2.461, 2.159, 18.975], [4.052, 8.76, 15.347], [1.345, 8.233, 16.036], [4.508, 9.77, 11.278], [3.822, 3.548, 15.792], [1.351, 9.238, 13.654]]}, "run_times": ["melt and quench of 2 cells with the learned potential PET-MAD, 64 runs (164 atoms): 2,319 to 6,924 s each on 4 vCPUs (AMD EPYC, Intel Xeon).", "r²SCAN relaxation, 128 runs (164 atoms): 512 to 8,379 s each on 16 vCPUs (AMD EPYC, Intel Xeon).", "HSE06 single point, 4 runs (164 atoms): 915 to 1,430 s each on 16 vCPUs (Intel Xeon)."]}